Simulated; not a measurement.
{"formula": "Sr6GaN5", "space_group": "P6_3/mcm", "property": "core-level shift in X-ray photoemission", "of": {"line": "N 1s", "reference": "TiN, in space group 225"}, "method": {"name": "r²SCAN without spin–orbit coupling, with a core electron taken out of one atom in a supercell of 72 atoms, and the valence electrons relaxed (ΔSCF). Our own script subtracts the reference crystal's result", "program": "VASP 6.6.1, with our DFT code and pydefect 0.10.1 for a charged supercell's images", "known_error": "In our tests on 31 lines of mostly covalent crystals with a gap and no oxygen or halogen, it missed the measured shifts by 0.3 eV on average, usually too high, and by about 0.9 in diamond, AlN and ZnS, while in ionic oxides most shifts were about 1 eV too high."}, "notes": ["The hole leaves the supercell charged. The screening part includes a correction of +0.33 eV for its periodic images, with the electrons' permittivity of 4.9 to 5.6 that our DFT code gives in r²SCAN.", "Counted from the valence band's top, as the known error's measurements of such crystals are too, a shift tells as much of that top as of the atom's charge. Counted from the Fermi level, as most spectra are, the line would lie higher by up to that top's real distance from the conduction band. The top is r²SCAN's, whose error differs between kinds of state, so a small shift between two crystals with unlike tops may be the functional's.", "The sites of N are numbered as the structure lists them, and a value without a site is the mean over its atoms.", "A positive shift is a higher binding energy than the reference's. The initial-state part is from the level's depth in the ground state, and the screening part is positive where the hole is screened less well than in the reference. Satellites, vibrations and surfaces are left out.", "The level's depth is from the crystal's own cell, and the screening part from two runs of the supercell with the same settings, with the hole and without. There the hole's atom is a species of its own, and the others may have softer PAW files.", "The reference was calculated at its measured structure."], "structure": {"cell": {"a": 6.671, "c": 12.989}, "sites": [["Sr", "12k", 0.4077, 0, 0.1241], ["Ga", "2a", 0, 0, 0.25], ["N", "4d", "1/3", "2/3", 0], ["N", "6g", 0.7161, 0, 0.25]], "relaxed_in": "r²SCAN", "starting_structure": "a measured one from the Crystallography Open Database"}, "values": {"binding_energy_from_the_valence_band_top_eV": 394.64, "binding_energy_shift_eV": -2.53, "initial_state_part_eV": -2.79, "screening_part_eV": 0.26, "binding_energy_from_the_valence_band_top_by_site_eV": {"N1": 393.98, "N2": 395.08}, "binding_energy_shift_by_site_eV": {"N1": -3.19, "N2": -2.09}, "initial_state_part_by_site_eV": {"N1": -3.43, "N2": -2.37}, "screening_part_by_site_eV": {"N1": 0.24, "N2": 0.28}, "counted_from": "the valence band's top", "reference_counted_from": "the Fermi level"}, "ground_state": {"method": "r²SCAN", "program": "our DFT code", "energy_above_hull_meV_per_atom": 0, "magnetic_order": "none"}, "notes_on_the_results": {"notes": ["The remaining notes are on the crystal's structure and ground state.", "At its size, the gap in r²SCAN is typically 20 to 40% too narrow, by our tests, and can be under half the real one."]}, "run_times": {"this_property": ["Our DFT code, r²SCAN DFPT permittivity and Born charges with their ground state (24 atoms, 81 k-points, 192-point k-mesh for the density and further k-points of its own for the field's response): 82 s on 16 vCPUs (AMD EPYC).", "pydefect, image-charge correction: 2 s on 4 vCPUs (AMD EPYC).", "Its runs, timed or not, include those on its reference."]}}